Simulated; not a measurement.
{"formula": "RbLiPb2I6", "space_group": "R3", "property": "Bader charges", "method": {"name": "r²SCAN+rVV10, with Bader's analysis of the density", "program": "our DFT code", "known_error": "In our tests on over 100 crystals, our DFT code's and VASP's mean charges of an element differed by 0.01 e in the median, and by about 0.3 e at most, in perchlorates, where our DFT code's match a calculation with all the electrons."}, "notes": ["A Bader charge is not an oxidation state: in a salt it's usually smaller, and in an alloy it also counts how the atoms share the space.", "Our own script averages the atoms' charges, and gives any maximum of the density on a bond between two like atoms of a non-metal or metalloid to those atoms.", "The values leave out spin–orbit coupling.", "The remaining notes are on the crystal's structure and ground state.", "Without spin–orbit coupling, the gap in r²SCAN+rVV10 of a halide of Tl or Pb is typically about 10% too narrow.", "With spin–orbit coupling a gap in r²SCAN+rVV10 is usually too narrow, so it needn't be nearer the real one than the gap without."], "values": {"mean_charges_e": {"Rb": 0.82, "Li": 0.92, "Pb": 1.02, "I": -0.63}, "mean_basin_volumes_Å3": {"Rb": 29.3, "Li": 4.5, "Pb": 27.4, "I": 54.0}}, "structure": {"cell": {"a": 8.129, "c": 22.121}, "sites": [["Rb", "3a", 0, 0, 0], ["Li", "3a", 0, 0, 0.4793], ["Pb", "3a", 0, 0, 0.2929], ["Pb", "3a", 0, 0, 0.8075], ["I", "9b", 0.0116, 0.3471, 0.2225], ["I", "9b", 0.0204, 0.6167, 0.0629]], "relaxed_in": "r²SCAN+rVV10", "starting_structure": "a calculated one from the Alexandria database"}, "ground_state": {"method": "r²SCAN+rVV10", "program": "our DFT code", "energy_above_hull_meV_per_atom": 60, "magnetic_order": "none"}, "notes_on_the_results": {"notes": ["The basins leave out 2% of the cell, where the density is under 0.001 electrons per bohr³."]}, "run_times": {"this_property": ["Our DFT code, r²SCAN+rVV10 single point with Bader charges (10 atoms, 98 k-points): 1.8 min on 4 vCPUs (Intel Xeon)."]}}